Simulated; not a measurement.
{"formula": "K3VO3S", "space_group": "P2_1/m", "property": "point defect", "of": {"defect": "Mn on V's site"}, "method": {"name": "HSE06 supercell at one k-point, with the atoms held where r²SCAN left them after a search in PBEsol, and corrected for its size", "program": "VASP 6.6.1, with our DFT code for the band gap and the permittivities, and pydefect 0.10.1 for the correction", "known_error": "Twelve levels of V to Ni in five semiconductors, none an oxide or halide, lay 0.2 eV too near the valence band on average and up to 0.75."}, "notes": ["Charges from +2 to −2 were calculated, in a supercell of 64 atoms whose images lie 11.3 Å apart. There, at one mean-value k-point, away from Γ, VASP relaxed 28 defect structures with PBEsol, and then, with r²SCAN, the best at each charge that the defect held. A relaxation stops, often at its first step in the second functional, once it is predicted to gain under 4 meV more in the first or 8 meV in the second, and that gain is counted. One that runs out of steps may have up to 50 meV left. The size correction (after Kumagai and Oba) uses a static permittivity of 5.9 to 7.6 by axis.", "The remaining notes are on the crystal's structure and ground state.", "In a chromate or an alkali metal's vanadate, the gap in r²SCAN can be too wide, as four were by 15 to 23% in our tests."], "caution": "Some of these results are doubtful; see the notes after them.", "values": {"stable_charges": null, "transition_levels": null}, "structure": {"cell": {"a": 6.595, "b": 5.872, "c": 8.77, "beta": 103.12}, "sites": [["K", "2e", 0.1865, 0.25, 0.0313], ["K", "2e", 0.2551, 0.25, 0.4996], ["K", "2e", 0.7194, 0.25, 0.223], ["V", "2e", 0.8019, 0.25, 0.709], ["O", "2e", 0.6891, 0.25, 0.5157], ["O", "4f", 0.0485, 0.5161, 0.2425], ["S", "2e", 0.5556, 0.25, 0.8475]], "relaxed_in": "r²SCAN", "starting_structure": "a calculated one from the Materials Project"}, "ground_state": {"method": "r²SCAN", "program": "our DFT code", "energy_above_hull_meV_per_atom": 0, "magnetic_order": "none"}, "notes_on_the_results": {"notes": ["VASP then ran HSE06 on six of the defect's structures and on the perfect cell, with the atoms held. Those are the states that were stable in r²SCAN or might become so, with any other spin that lay lowest in PBEsol but that neither of the two could hold, and the hybrid hasn't tested any other charge. The valence-band top is the perfect cell's highest level, moved by r²SCAN's step from its k-point to the true top, and the gap of 4.3 eV is HSE06's by our DFT code.", "Its levels in HSE06 aren't settled, since not every run finished soundly.", "Counting from the valence-band top, the study from r²SCAN's energies, in the same gap, has (+1/0) at 0.66 eV; (0/−1) at 3.21 eV.", "These further numbers aren't settled. By HSE06's own states, at +2, +1, 0, −1 and −2, (+1/0) lies 0.22 eV above the valence-band top, (0/−1) lies 1.53 eV below the conduction-band bottom and (−1/−2) lies 0.28 eV below the conduction-band bottom."]}, "run_times": {"this_property": ["Our DFT code, r²SCAN single point (16 atoms, 36 k-points): 10 s on 4 vCPUs (Intel Xeon).", "Our DFT code, HSE06 single point with band energies (16 atoms, 18 k-points, bands at 3 k-points): 74 s on 16 vCPUs (AMD EPYC).", "Our DFT code, r²SCAN single point with band energies (16 atoms, 75 k-points, bands at 4 k-points): 15 s on 4 vCPUs (Intel Xeon).", "Our DFT code, r²SCAN DFPT Γ-point phonons, permittivity and Born charges with their ground state (16 atoms, 36 k-points, further k-points of its own for the field's response): 24 s on 16 vCPUs (AMD EPYC).", "pydefect, finite-size charge corrections, 31 runs: 2 to 3 s each on 4 vCPUs, summing to 67 s.", "Its runs, timed or not, include those on the perfect crystal, and the semilocal search for the defect's structures."]}}